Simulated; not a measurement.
{"formula": "SnSe", "space_group": "Cmcm", "property": "refractive index and optical absorption", "method": {"name": "r²SCAN+rVV10 by independent particles, moved to HSE06's gap, without excitons, local fields, phonons or spin–orbit coupling", "program": "dft", "known_error": "In our tests on 54 crystals with direct gaps over 1.2 eV, it missed the refractive index measured below the gap by 3% on average, while Abbe numbers were about a quarter too high, and absorption near the edge was often only half the measured."}, "notes": ["Local fields would lower the index and the absorption most for light polarised perpendicular to its layers. In our tests on four layered semiconductors, that index less the one within the layers was 0.2 to 0.6 too high, so a large birefringence may be half the real one, and a small one many times too small or of the wrong sign.", "Coordinates of k are in the reciprocal axes of the conventional cell.", "The remaining notes are on the crystal's structure and ground state.", "A real form can lie above another if it is made at high pressure or temperature. DFT can also misrank two forms, as r²SCAN puts rutile above anatase, and hcp Co above bcc."], "caution": "The crystal's structure or ground state is in some doubt; see the notes after the results.", "values": {"refractive_index_at_long_wavelengths": 4.58, "electronic_permittivity": 21.0, "refractive_index_at_589_nm": 5.85, "refractive_index_at_589_nm_by_polarisation": {"along a": 6.79, "along b": 4.32, "along c": 6.18}, "birefringence_at_long_wavelengths": 1.273, "birefringence_at_589_nm": 2.475, "abbe_number": null, "onset_of_direct_absorption_at_1_per_μm_eV": 0.78, "onset_above_band_gap_eV": 0.3, "onset_of_direct_absorption_at_10_per_μm_eV": 1.44, "direct_absorption_at_589_nm_per_μm": 59, "efficiency_of_an_ideal_solar_cell_0.5_μm_thick_by_direct_absorption_percent": 11.2}, "measured": ["Measured on SnSe (Pnma): electronic permittivity 18 (single crystal, along b, 295 K, far-infrared reflectance).", "Measured on SnSe (Pnma): electronic permittivity 16 (single crystal, along c, 295 K, far-infrared reflectance).", "Measured on SnSe (Pnma): refractive index 3.595 (extrapolated to infinite wavelength).", "Measured on SnSe (Pnma): refractive index 3.8 (at 589 nm).", "Measured on SnSe (orthorhombic distorted rock salt, Pnma): refractive index 3.9 (300 K).", "Measured on SnSe (Pnma): refractive index 3.595 (long-wavelength limit, n infinity)."], "structure": {"cell": {"a": 4.249, "b": 11.787, "c": 4.224}, "sites": [["Sn", "4c", 0, 0.1252, 0.25], ["Se", "4c", 0, 0.3547, 0.25]], "relaxed_in": "r²SCAN+rVV10", "starting_structure": "a measured one from the Crystallography Open Database"}, "ground_state": {"method": "r²SCAN+rVV10", "program": "dft", "energy_above_hull_meV_per_atom": 20, "magnetic_order": "none"}, "notes_on_the_results": {"notes": ["Every transition is moved up by 0.14 eV, which makes the least direct gap 0.72 eV, as in HSE06. The band gap in HSE06 is 0.48 eV, and without phonons nothing is absorbed between the two.", "The transition across r²SCAN+rVV10's least direct gap, at a point near k = (0, 1, 0.33), is allowed: its Kane energy 2|p|²/m is 3.5 eV, as a mean over polarisations (0.00 along a, 0.00 along b and 11 along c).", "Some polarisation reaches 1 per μm at 0.72 eV, and at 1.28 eV all of them do, a spread of 0.56 eV. By axis, it is first reached at 1.14 eV along a, 1.28 eV along b and 0.72 eV along c.", "Up to 8 eV, the mean ε₂, smoothed, has a peak of 38 at 2.3 eV.", "Light of 589 nm lies above the direct gap, so the index there is the real part of a complex one, which we haven't tested and which can change fast with the wavelength. The mean index doesn't rise from 656 nm to 486, where it is 5.86 and 3.86, so it has no Abbe number.", "Sunlight (AM1.5G) offers 66.8 mA/cm² above the band gap of 0.48 eV, of which a film 500 nm thick on a mirror, with no reflection at its front, absorbs 54.7. With only the radiative loss of a perfect absorber with that gap, a film's efficiency would be 11.2%.", "The onsets share the error of HSE06's gap. In our tests on 27 semiconductors to which it gave under 1 eV, HSE06 missed the measured gap by 0.2 eV on average.", "The remaining notes are on the crystal's structure and ground state.", "The crystal lies 20 meV per atom above another structure of this formula, one from the Materials Project in space group Pnma.", "In r²SCAN+rVV10, a gap as narrow as this crystal's is often half the real one, or less."]}, "run_times": {"this_property": ["HSE06 single point with band energies, 3 runs (4 atoms, 189 k-points): from 43 s (bands at 9 k-points) to 87 s (bands at 8 k-points) on 16 vCPUs (AMD EPYC), summing to 3.1 min.", "r²SCAN+rVV10 single point with independent-particle optics, 2 runs (4 atoms, 288 k-points): 8 s (1 k-point for the optics, 7 empty bands) and 2.1 min (20 empty bands) on 4 vCPUs (AMD EPYC).", "Together these used 58 vCPU-minutes."]}}